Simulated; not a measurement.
{"formula": "Y8SbP3Te4", "space_group": "R-3m", "property": "relaxed structure and formation energy", "method": {"name": "r²SCAN+rVV10", "program": "dft"}, "notes": ["A learned potential took the relaxation's first steps, and DFT finished it. No distortion of lower symmetry was looked for, except any that an order of spins or orbitals brings, so the crystal may be unstable against one.", "The values with spin–orbit coupling rest on a further run, with no atom moved. All the others leave it out.", "The hull is built from a list of measured and predicted phases of these elements, in the same method. Most of those were relaxed by a learned potential and then loosely by DFT, which in a few left the potential's cell as it was.", "In our tests the cohesive energies of 22 transition metals missed by 0.4 eV per atom on average, and a compound carries its elements' errors in proportion.", "The states at the Fermi level are averaged over about 0.1 eV.", "A label such as Y1 counts that element's sites, in the structure's order.", "Our list of phases has no other structure of this formula, so none was compared."], "values": {"formation_energy_eV_per_atom": -1.731, "energy_above_hull_meV_per_atom": 29, "cohesive_energy_eV_per_atom": 5.37, "band_gap_eV": 0.0, "states_at_fermi_level_per_eV_per_atom": 0.35, "unenhanced_sommerfeld_coefficient_mJ_per_K2_per_mol_of_atoms": 0.81, "density_g_per_cm3": 5.6, "volume_Å3_per_atom": 26.64, "magnetic_order": "none", "formation_energy_with_spin_orbit_eV_per_atom": -1.727, "band_gap_with_spin_orbit_eV": 0.0, "states_at_fermi_level_with_spin_orbit_per_eV_per_atom": 0.35, "dimensions_of_bonding": 3, "is_polar": false, "nearest_neighbours_Å": {"Y–P": 2.81, "Y–Sb": 2.96, "Y–Te": 3.03}, "neighbours": {"Y1": "3 P at 2.83 Å and 3 Te at 3.16 Å [YP₃Te₃ octahedron, angles 83 to 95°]", "Y2": "2 P at 2.81 Å, 1 Sb at 2.96 Å and 3 Te (1 at 3.03 and 2 at 3.17 Å)", "Sb": "6 Y at 2.96 Å [octahedron, angles 84 to 96°]", "P": "6 Y (4 at 2.81 and 2 at 2.83 Å)", "Te1": "6 Y at 3.03 Å", "Te2": "6 Y (2 at 3.16 and 4 at 3.17 Å)"}, "shortest_distances_of_other_pairs_Å": {"Y–Y": 3.79}, "lowest_mixture_of_other_formulas": [{"formula": "Y2PTe", "space_group": "P6_3/mmc", "share_of_atoms": 0.75, "formation_energy_eV_per_atom": -1.838, "structure_is_by_analogy": true}, {"formula": "Y2SbTe", "space_group": "R-3m", "share_of_atoms": 0.25, "formation_energy_eV_per_atom": -1.527, "structure_is_by_analogy": true}], "energy_above_that_mixture_meV_per_atom": 29}, "structure": {"cell": {"a": 8.361, "c": 21.121}, "sites": [["Y", "6c", 0, 0, 0.2633], ["Y", "18h", 0.1585, 0.8415, 0.594], ["Sb", "3a", 0, 0, 0], ["P", "9e", 0.5, 0, 0], ["Te", "3b", 0, 0, 0.5], ["Te", "9d", 0.5, 0, 0.5]], "relaxed_in": "r²SCAN+rVV10", "before_relaxation": {"source": "a calculated one from the Alexandria database", "space_group": "R-3m", "cell": {"a": 8.393, "c": 21.279}, "sites": [["Y", "6c", 0, 0, 0.2636], ["Y", "18h", 0.1582, 0.8418, 0.5944], ["Sb", "3a", 0, 0, 0], ["P", "9e", 0.5, 0, 0], ["Te", "3b", 0, 0, 0.5], ["Te", "9d", 0.5, 0, 0.5]]}}, "notes_on_the_results": {"notes": ["Through its 3 P and 3 Te, Y1 shares edges with 12 Y, and corners with 6 Y (Y–P/Te–Y 180°). Through its 2 P and 3 Te, Y2 shares edges with 8 Y, and corners with 9 Y (Y–P/Te–Y 87 to 180°). That count leaves out Sb.", "The formation energy is relative to hcp Y (ferromagnetic in r²SCAN+rVV10, unlike the real metal; the moments lower that metal by about 40 meV per Y atom), rhombohedral Sb, black P (measured enthalpies usually start from red P or else from white P, which lies higher) and trigonal Te.", "No lower state came from starting with parallel spins."], "on_the_method": {"known_error": "On compounds with a large volume per atom in our tests, it missed measured formation enthalpies by 0.06 eV per atom and volumes by 1.7% on average. Its competing phases and elements may have used any of our builds. Put on one zero, their energies agreed within 0.13 meV per atom in nine of ten, but about one magnetic run in fifty ended in another state."}}, "run_times": {"relaxation_and_ground_state": ["The learned potential PET-MAD, first guess at the structure, which DFT may not use (16 atoms): 10 s on 4 vCPUs (AMD EPYC).", "r²SCAN+rVV10 single point, 2 runs (16 atoms): 12 s (108 k-points, light settings) and 21 s (3×3×3 k-mesh, spin-polarised) on 4 vCPUs.", "r²SCAN+rVV10 single point, 3 runs (16 atoms): from 8 s (108 k-points, spin-polarised, light settings) to 18 s (8×8×8 k-mesh) on 16 vCPUs (AMD EPYC), summing to 37 s.", "r²SCAN+rVV10 relaxation (16 atoms, 108 k-points, 5 steps): 15 s on 16 vCPUs (AMD EPYC).", "r²SCAN+rVV10 single point with band energies (16 atoms, 5×5×5 k-mesh, bands at 65 k-points): 15 s on 16 vCPUs (AMD EPYC).", "r²SCAN+rVV10 single point with density of states (16 atoms, 4×4×4 k-mesh, 8×8×8 k-mesh for the density of states): 10 s on 16 vCPUs (AMD EPYC).", "r²SCAN+rVV10+SOC single point with density of states (16 atoms, 4×4×4 k-mesh, 8×8×8 k-mesh for the density of states): 36 s on 16 vCPUs (AMD EPYC).", "Together these used 33 vCPU-minutes."]}}